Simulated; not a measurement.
{"formula": "Ca2VO3(AsO4)", "space_group": "Cm", "property": "effective masses", "method": {"name": "r²SCAN without spin–orbit coupling or phonons, as the bare bands' conductivity masses, averaged over each edge's carriers at 300 K", "program": "The DFT code and BoltzTraP2 26.3.1"}, "notes": ["A carrier's mass is the harmonic mean over directions.", "The distance to the next band is the least at one k-point, among the states within 0.1 eV of the edge.", "Coordinates of k are in the reciprocal axes of the conventional cell.", "The remaining notes are on the crystal's structure and ground state.", "In our tests on thirteen oxides of pentavalent V, the gap in r²SCAN was from 13% narrower than the measured one to 30% wider, and more often wider."], "caution": "Some of these results are doubtful; see the notes after them.", "values": {"electron_mass_mₑ": 10, "electron_masses_by_direction_mₑ": {"at 20° from the normal to the ab plane": 6.2, "along b": 12, "at 20° from a": 19}, "electron_density_of_states_mass_mₑ": 13, "effective_density_of_conduction_states_at_300_K_per_cm3": 1.2e+21, "conduction_bottom_at": "near k = (0.25, 0, −0.12)", "distance_to_the_next_conduction_band_eV": 0.01, "hole_mass_mₑ": 4.0, "hole_masses_by_direction_mₑ": {"along b": 2.8, "at 5° from c": 3.4, "at 5° from the normal to the bc plane": 10}, "hole_density_of_states_mass_mₑ": 4.3, "effective_density_of_valence_states_at_300_K_per_cm3": 2.2e+20, "valence_top_at": "zone-boundary point k = (0, 0, 0.5)", "distance_to_the_next_valence_band_eV": 0.06}, "structure": {"cell": {"a": 7.16, "b": 9.282, "c": 4.926, "beta": 101.98}, "sites": [["Ca", "4b", 0, 0.1941, 0], ["V", "2a", 0.281, 0, 0.5876], ["As", "2a", 0.731, 0, 0.408], ["O", "2a", 0.1169, 0, 0.2874], ["O", "2a", 0.5083, 0, 0.4936], ["O", "2a", 0.8846, 0, 0.713], ["O", "4b", 0.2392, 0.3496, 0.2229], ["O", "4b", 0.2633, 0.1491, 0.777]], "relaxed_in": "r²SCAN", "starting_structure": "a calculated one from the Open Quantum Materials Database"}, "ground_state": {"method": "r²SCAN", "program": "dft", "energy_above_hull_meV_per_atom": 0, "magnetic_order": "none"}, "notes_on_the_results": {"on_the_method": {"known_error": "We have no test on bands as narrow as its electrons' and holes', whose masses depend strongly on the functional, and whose real carriers often hop as small polarons."}}, "run_times": {"this_property": ["r²SCAN single point with band energies, 2 runs (11 atoms, 60 k-points): 10 s (bands at 1 k-point) and 28 s (bands at 109 k-points) on 4 vCPUs (AMD EPYC).", "r²SCAN single point with band energies, 3 runs (11 atoms, 60 k-points): from 17 s (bands at 300 k-points) to 21 s (bands at 320 k-points) on 16 vCPUs (AMD EPYC), summing to 55 s.", "BoltzTraP2, band interpolation and Boltzmann transport (11 atoms, 6 bands, 369 irreducible k-points): 6 s on 4 vCPUs (AMD EPYC).", "Together these used 18 vCPU-minutes."]}}